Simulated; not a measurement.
{"what": "Modifying a surface, as before an etch: added Cl, on bare W(110)", "coverage": "3 Cl atoms in the cell, which is 3.5 per nm², or 1/4 for each (1×1) cell of the unreconstructed face", "series": "The coverage changes, through 1, 3, 4, 6, 9 and 12 in the cell.", "method": "Plane-wave PAW DFT in our DFT code, with a smooth cutoff centred on 570 eV, a shifted 4×4 mesh, a dipole correction, and Gaussian smearing of 0.2 eV, extrapolated to zero. Slabs and gases were relaxed in r²SCAN+rVV10. RPBE and rev-vdW-DF2 are single points on the r²SCAN+rVV10 structures and lattice, and of those only rev-vdW-DF2 has dispersion. The cell keeps the untreated lattice, so a modified layer can be strained. Energies have no zero-point, thermal or spin–orbit terms, and none is a barrier. Each slab's energy had a search for lower electronic states, spin-polarised ones included. Each gas is the lowest of a few shapes, in each functional's own lowest spin, which needn't be the measured ground state.", "starting_surface": "W₆₀, over 84.8 Å². The slab was cut from the bulk crystal, with 5 atomic layers. The lowest 2 are held at the bulk's places.", "search": "Basin hopping with short anneals, on the learned potentials PET-MAD-XS and PET-MAD-S (1.6), which have no spin, tried 7,889 structures, with the added atoms on the surface, in its bonds and beneath it. The lowest structures with other added elements were also tried here, first on a learned potential. The surface's own atoms could move, but none was added or lost. A structure didn't count if a molecule had come off, if two like added atoms had bonded, if one lay among the held atoms, or if it stood over 6 Å above the starting top. DFT calculated 16 of them and relaxed 7, with PET-MAD-S choosing the optimiser's steps. DFT ranked them without spin, apart from the few that had a search for lower states. The lowest in this cell needn't be the real surface's form, nor one that it can reach.", "known_errors": "This kind's check against measurements passed for structures, and missed for energies and levels. In r²SCAN+rVV10, 25 bond lengths of adatoms on metals, Si and Ge were off by a mean 1.3% (0.03 Å), and the commonest site was right in all 30 layers, though for I on Ni(100) the lowest structure was a rebuilt one, and not the measured overlayer. It overbound H, O, Cl and I on metals by a mean 12% of the bond to the free atom (0.41 eV in 14 cases, against a mark of 8%), and by 28% in the four with a halogen. On those 14, rev-vdW-DF2 erred by 12% and RPBE by 5%. They take the lowest calculated coverage, which can be below the measured one. In r²SCAN+rVV10, eight changes of a work function, ionisation energy or electron affinity were off by a mean 38% (0.51 eV, against a mark of 25%), and 11 of 12 measured signs were right. The largest error was 87% (2.6 eV), for O on diamond, where the search found a rebuilt layer that the real surface needn't have. Against nine measured enthalpies of reactions among main-group gases, the bare electronic energies were off by a mean 2% (0.16 eV) in r²SCAN+rVV10, 8% in RPBE, 5% in rev-vdW-DF2 and 2% in HSE06. Against four of tungsten's fluorides, which also lack spin–orbit coupling, r²SCAN+rVV10 overbound by a mean 7% (0.9 eV). Removal energies haven't been checked against measurements, and aren't etch rates. They can jump by several eV between coverages, with how well the hole heals. Of about 1,600 whose remaining atoms another calculation also reached, a fifth were over 10% lower with the rest in its lowest known form. RPBE's removal energies can be far below the others'. In one test each on Si, TiN and HfO₂, relaxing the slabs in RPBE at its own volume raised them by 1, 5 and 19% (up to 0.65 eV), which closed under a fifth of that difference. A second search, twice as hard and from another seed, ended over 0.05 eV a cell above or below the first in 3 of 78 plain overlayers, and in 33 of 76 rebuilt layers. Those 33 differed by a median 3% of the mean reaction energy (0.04 eV), and four by over 10%. On the same structures and one k-point, VASP differed from our DFT code by a mean 0.7% in both 173 reaction energies (0.01 eV) and 100 removal energies (0.03 eV).", "lowest_structure_in_r²SCAN+rVV10": "The added atoms lie on the surface, and break none of its back bonds.", "reaction_energies_eV (negative is downhill)": [{"reaction": "1/2 Cl₂(g) → Cl(surface)", "mean_from_the_starting_surface": {"r²SCAN+rVV10": -3.08, "RPBE": -2.34, "rev-vdW-DF2": -2.83}, "methods_on_its_sign": "they agree", "mean_from_1_to_3_in_the_cell": {"r²SCAN+rVV10": -3.08, "RPBE": -2.34, "rev-vdW-DF2": -2.84}}, {"reaction": "Cl(g) → Cl(surface)", "mean_from_the_starting_surface": {"r²SCAN+rVV10": -4.39, "RPBE": -3.64, "rev-vdW-DF2": -4.25}, "methods_on_its_sign": "they agree"}, {"reaction": "HCl(g) → Cl(surface) + 1/2 H₂(g)", "mean_from_the_starting_surface": {"r²SCAN+rVV10": -2.12, "RPBE": -1.44, "rev-vdW-DF2": -1.97}, "methods_on_its_sign": "they agree"}], "taking_off_an_atom": {"about": "The energy to take one atom of the surface into the gas, alone or with ligands from within 5 Å. PET-MAD-S ranked up to 12 unlike atoms that have enough within that reach, mostly with only their own and the nearest others, and DFT relaxed what the easiest of those left behind. That had no further search, so each value is an upper bound on its reaction's energy in this cell. A lone atom was taken from a modified site. Bonds and moves are net changes, since a like atom can drop into the hole. Only these products were tried.", "from_this_surface": [{"leaves_as": "W(g)", "its_unpaired_electrons_in_r²SCAN+rVV10": 6, "energy_eV": {"r²SCAN+rVV10": 9.43, "RPBE": 8.54, "rev-vdW-DF2": 9.76}, "methods_on_the_sign": "they agree", "bonds_cut": {"W–W": 6, "W–Cl": 1}, "atoms_tried": 5, "largest_move_of_the_rest_Å": 0.27}], "from_the_starting_surface": [{"leaves_as": "W(g)", "its_unpaired_electrons_in_r²SCAN+rVV10": 6, "energy_eV": {"r²SCAN+rVV10": 10.45, "RPBE": 9.5, "rev-vdW-DF2": 10.59}, "methods_on_the_sign": "they agree", "bonds_cut": {"W–W": 6}, "atoms_tried": 1, "largest_move_of_the_rest_Å": 0.06}]}, "the_modified_layer": {"about": "All in r²SCAN+rVV10, as means over each group. For the surface's own atoms, two numbers are the values before and after the modification. Bonds are judged by distance. A back bond joins two of the starting surface's atoms, other than H and terminal groups, and counts as broken once it's 25% longer or another atom has gone into it. ICOHP (more negative for a stronger covalent bond, and not a bond energy) and the bond order ICOBI come from our DFT code's own, still provisional projection, and compare only between bonds of the same elements. Bader's charges are left out where their basins are in doubt. Löwdin's depend on the projection, and show only trends.", "added_atoms": [{"atoms": "3 Cl, bonded to 3 W", "height_over_those_Å": 1.91, "Bader_charge_e": -0.64, "Löwdin_charge_e": -0.17, "Cl–W": {"length_Å": 2.552, "range_Å": [2.48, 2.6], "ICOHP_eV": -2.22, "ICOBI": 0.31}}], "lowest_and_highest_added_atom_over_the_starting_top_Å": [1.93, 1.94], "mean_distance_to_the_nearest_like_added_atom_Å": {"Cl": 4.29}, "the_surface's_atoms": [{"atoms": "9 W, bonded to 1 Cl of the added atoms", "rise_Å": 0.03, "Bader_charge_e": [-0.07, 0.13], "change_of_Löwdin_charge_e": 0.05, "back_bonds_an_atom": {"before": 6.0, "kept": 6.0}, "kept_back_bonds": {"to": "W", "length_Å": [2.717, 2.729], "ICOHP_eV": [-2.6, -2.49], "ICOBI": [0.621, 0.586]}}], "broken_back_bonds_in_the_cell": 0}, "levels_eV": {"work_function_before_and_after": {"r²SCAN+rVV10": [4.93, 4.5], "RPBE": [4.64, 4.27], "rev-vdW-DF2": [5.0, 4.6]}, "its_change": {"r²SCAN+rVV10": -0.43, "RPBE": -0.37, "rev-vdW-DF2": -0.4}}, "other_structures": {"others_that_r²SCAN+rVV10_relaxed_to_within_0.01_to_0.2_eV_a_cell": 2}, "structure": {"about": "Relaxed in r²SCAN+rVV10, in Cartesian Å, and without its 36 deepest atoms.", "cell": [[10.485, 0.0, 0.0], [-3.813, 8.088, 0.0], [0.0, 0.0, 28.0]], "added": ["Cl 3.01 4.70 12.82", "Cl 6.04 2.05 12.81", "Cl -1.73 7.38 12.81"], "others": ["W 1.95 3.32 10.92", "W 7.13 3.42 10.91", "W 2.33 6.13 10.91", "W 7.62 6.02 10.91", "W 1.42 0.74 10.91", "W 6.71 0.62 10.90", "W 0.00 7.36 10.90", "W 4.76 4.76 10.89", "W 4.32 2.00 10.87", "W -0.94 2.01 10.85", "W 5.24 7.44 10.85", "W -0.47 4.65 10.84", "W 5.72 2.70 8.72", "W 3.33 4.04 8.72", "W 0.96 5.39 8.72", "W -1.43 6.74 8.72", "W 2.85 1.34 8.72", "W 6.68 8.08 8.72", "W 3.81 6.74 8.72", "W 8.10 1.36 8.71", "W 5.26 0.00 8.71", "W -1.91 4.06 8.70", "W 0.47 2.68 8.70", "W 6.21 5.38 8.70"]}, "run_times": ["r²SCAN+rVV10 relaxation of the starting surface in our DFT code, with other functionals' single points (60 atoms): 1,754 s on 16 vCPUs (AMD EPYC).", "r²SCAN+rVV10 relaxations of a gas in our DFT code, with other functionals' single points, 5 runs (1 to 2 atoms): 29 to 565 s each on 8 vCPUs (AMD EPYC).", "relaxations with the treatment undone, on the learned potential PET-MAD-S (1.6): 19 s on 32 vCPUs (AMD EPYC).", "r²SCAN+rVV10 relaxations of the surfaces that products leave behind, in our DFT code, with other functionals' single points, 2 runs (59 to 62 atoms): 633 to 866 s each on 32 vCPUs (AMD EPYC).", "basin hopping on the learned potentials PET-MAD-XS and PET-MAD-S (1.6), 2 runs (63 atoms): 439 to 619 s each on 16 vCPUs (AMD EPYC).", "r²SCAN+rVV10 relaxations of a coverage's candidates in our DFT code, with other functionals' single points (63 atoms): 1,899 s on 32 vCPUs (AMD EPYC).", "relaxations with a learned potential, and not DFT (63 atoms): 1 s on one shared H100."]}